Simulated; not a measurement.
{"formula": "Ba2MoN3", "space_group": "Cmce", "property": "band gap", "method": {"name": "HSE06, without phonons or spin–orbit coupling", "program": "dft", "known_error": "In our tests HSE06 closed several narrow gaps, of up to 0.3 eV, and an optical one of 0.75 eV. A zero can also be false where the real crystal has a lower symmetry."}, "notes": ["The calculation keeps the crystal's symmetry, so it could miss a gap that needs orbitals or charges to order, or atoms to pair."], "values": {"band_gap_eV": 0.0}, "structure": {"cell": {"a": 6.05, "b": 11.759, "c": 13.282}, "sites": [["Ba", "8f", 0, 0.0644, 0.1349], ["Ba", "8f", 0, 0.1399, 0.5853], ["Mo", "8f", 0, 0.2409, 0.3379], ["N", "8e", 0.25, 0.2682, 0.25], ["N", "8f", 0, 0.0904, 0.3759], ["N", "8f", 0, 0.1577, 0.946]], "relaxed_in": "r²SCAN", "starting_structure": "a calculated one from the Materials Project"}, "ground_state": {"method": "r²SCAN", "program": "dft", "energy_above_hull_meV_per_atom": 32, "band_gap_eV": 0.0, "magnetic_order": "none"}, "run_times": {"this_property": ["HSE06 single point with band energies (24 atoms, 30 k-points, bands at 10 k-points): 48 s on 32 vCPUs (Intel Xeon).", "HSE06 single point (24 atoms, 30 k-points): 14 s on 32 vCPUs (AMD EPYC).", "Together these used 33 vCPU-minutes."]}}